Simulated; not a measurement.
{"series": "On fluorides and fluorinated surfaces, TiCl₄ hands one Cl to a metal atom that has 2 already, and leaves with one of the surface's halogen atoms", "what_changes": "the surface", "about": "These values are gathered from the members' own records, and the series may have further members that aren't given here. A pair of members is compared in the methods that have both. The methods disagree on it if two put it in opposite orders, each by more than any stated margin, and it's otherwise too close to tell if one is within that margin. Signs are counted likewise. A percentage is null where the mean size is within the margin. Agreement between methods doesn't show that they're right.", "quantities": [{"quantity": "the barrier from the lowest earlier minimum on the surface to the saddle, in eV", "methods_and_checks": ["A model of a step in thermal atomic layer etching. Materials and reagents are varied systematically, so this pair needn't be a known or workable etch. A star marks what is bound to the surface. Each gas is the one written molecule, though some would condense or form dimers, as those of Al and Ga do strongly. Plane-wave PAW DFT on slabs in the DFT code, with no zero-point terms. A learned potential proposed the structures, r²SCAN+rVV10 converged them, and any other method is a single point on those. This sort missed our check against the temperatures at which chlorosilanes begin to exchange Cl for F on fluoride powders, which tests only an order. Over 14 cases, the path's highest point over the free reagent in r²SCAN+rVV10 put 16 of 22 like pairs (73%) in the measured order, where the mark was 75% and chance gives 50%. No other reagent or sort of surface was tested. Si(CH₃)₄, which doesn't react, lay above SiCl₄ on 5 of the 5 fluorides that have both values, where the mark was 5 of 6. No single step's measured barrier was found. RPBE has no dispersion term, so can put a state that dispersion binds, as it does a large adsorbed molecule, far too high. The methods' agreement is therefore also counted without it. A search with twice the effort and another seed led DFT to a highest saddle or a product over 0.1 eV lower in 8 of 28 repeated cases (by up to 1.19 eV), and to another sort of outcome in 3. On bare oxides alone, it found a lower one in 4 of 7. "], "members": [{"member": "GaF₃(01-12) at its fivefold site", "note": "F* + TiCl₄ → Cl* + TiFCl₃. Ti goes to a terminal F that isn't bonded to that Ga atom. Another pose relaxed to a reacted state, so there may be an easier way. The Ti–F bond is already made at the path's start, and its forming may have a barrier. The path starts after a move of one of the surface's F, whose barrier is unknown. In r²SCAN+rVV10 this path's own products lie 0.5 eV above the saddle. Other bonds have also changed by the path's end. Another bond has changed by its saddle, so its barrier may be partly another reaction's. In r²SCAN+rVV10 another proposed path, which wasn't followed, has a saddle 0.4 eV lower. Once the gas had left, the ligand moved to another atom. The forms with several ligands are from one search alone. Its starting surface may be metastable. Other bonds changed too, so its value isn't this step's."}, {"member": "HfF₄(100)", "note": "No reliable value was found."}, {"member": "InF₃(01-12)", "note": "F* + TiCl₄ → Cl* + TiFCl₃. Ti goes to a bridging F that isn't bonded to that In atom. Once the gas had left, the ligand moved to another atom. The forms with several ligands are from one search alone. Its starting surface may be metastable. The path rises with no saddle."}, {"member": "LaF₃(0001)", "note": "F* + TiCl₄ → Cl* + TiFCl₃. Ti goes to a bridging F of the same La atom. The Ti–F bond is already made at the path's start, and its forming may have a barrier. In r²SCAN+rVV10 this path's own products lie 0.7 eV above the saddle. The forms with several ligands are from one search alone. Its own record lists a doubt.", "r²SCAN+rVV10": 0.32, "HSE06-D3(BJ)": 0.26, "rev-vdW-DF2": 0.23, "RPBE": -0.15, "ωB97M-V": 0.26}, {"member": "ScF₃(100) at its fivefold site", "note": "F* + TiCl₄ → Cl* + TiFCl₃. Ti goes to a terminal F that isn't bonded to that Sc atom. The Ti–F bond is already made at the path's start, and its forming may have a barrier. In r²SCAN+rVV10 this path's own products lie 0.6 eV above the saddle. Other bonds have also changed by the path's end. Another bond has changed by its saddle, so its barrier may be partly another reaction's. The forms with several ligands are from one search alone. Its starting surface may be metastable. Only a part of the step has a saddle."}, {"member": "SnF₄(001)", "note": "F* + TiCl₄ → Cl* + TiFCl₃. Ti goes to a bridging F of the same Sn atom. No path was converged up to one of its minima, so a higher saddle may lie there. In r²SCAN+rVV10 another proposed path, which wasn't followed, has a saddle 0.4 eV lower. The forms with several ligands are from one search alone. Its starting surface lies 0.1 eV above its lowest form. Its starting surface may be metastable. Its own record lists a doubt.", "r²SCAN+rVV10": 0.89, "HSE06-D3(BJ)": 0.92, "rev-vdW-DF2": 0.6, "RPBE": 0.59, "ωB97M-V": 0.93}, {"member": "fluorinated monoclinic HfO₂(-111), with 18.3 F per nm²", "note": "F* + TiCl₄ → Cl* + TiFCl₃. Ti goes to a bridging F of the same Hf atom. In r²SCAN+rVV10 this path's own products lie 0.2 eV above the saddle. No path was converged up to one of its minima, so a higher saddle may lie there. The forms with several ligands are from one search alone. Before this step the metal atom has already moved 2.8 Å from its site. Its own record lists a doubt. It counts from the gas bound at another site. ", "r²SCAN+rVV10": 1.16, "HSE06-D3(BJ)": 1.11, "rev-vdW-DF2": 0.97, "RPBE": 0.49, "ωB97M-V": 1.21}, {"member": "fluorinated monoclinic ZrO₂(-111), with 18.0 F per nm²", "note": "F* + TiCl₄ → Cl* + TiFCl₃. Ti goes to a bridging F that isn't bonded to that Zr atom. In r²SCAN+rVV10 this path's own products lie 0.6 eV above the saddle. Once the gas had left, the ligand moved to another atom. The forms with several ligands are from one search alone. Its starting surface may be metastable. Only a part of the step has a saddle."}, {"member": "fluorinated α-Al₂O₃(0001), with 10.2 F per nm²", "note": "F* + TiCl₄ → Cl* + TiFCl₃. Ti goes to a terminal F that isn't bonded to that Al atom. Once the gas had left, the ligand moved to another atom. The forms with several ligands are from one search alone. Its starting surface may be metastable. No saddle was found on its path, and the barrier is unknown."}, {"member": "fluorinated α-Al₂O₃(0001), with 15.3 F per nm²", "note": "F* + TiCl₄ → Cl* + TiFCl₃. Ti goes to a bridging F of the same Al atom. The path also pulls the metal atom from its site. In r²SCAN+rVV10 this path's own products lie 0.7 eV above the saddle. No path was converged up to one of its minima, so a higher saddle may lie there. The forms with several ligands are from one search alone. Its path's highest saddle is another motion's."}, {"member": "fluorinated β-Ga₂O₃(010), with 11.6 F per nm²", "note": "F* + TiCl₄ → Cl* + TiFCl₃. Ti goes to a terminal F that isn't bonded to that Ga atom. Once the gas had left, the ligand moved to another atom. It's on the prepared surface, which can rebuild to a lower form. The forms with several ligands are from one search alone. Its starting surface may be metastable. The path rises with no saddle."}, {"member": "α-AlF₃(01-12) at its fivefold site", "note": "F* + TiCl₄ → Cl* + TiFCl₃. Ti goes to a terminal F that isn't bonded to that Al atom. Once the gas had left, the ligand moved to another atom. The forms with several ligands are from one search alone. Its starting surface may be metastable. No saddle was found on its path, and the barrier is unknown."}, {"member": "α-AlF₃(01-12) at its sixfold site", "note": "F* + TiCl₄ → Cl* + TiFCl₃. Ti goes to a terminal F that isn't bonded to that Al atom. Once the gas had left, the ligand moved to another atom. The forms with several ligands are from one search alone. Its starting surface may be metastable. No saddle was found on its path, and the barrier is unknown."}, {"member": "α-AlF₃(01-12) with one added AlF₃ unit", "note": "F* + TiCl₄ → Cl* + TiFCl₃. Ti goes to a bridging F of the same Al atom. The Ti–F bond is already made at the path's start, and its forming may have a barrier. In r²SCAN+rVV10 this path's own products lie 1.7 eV above the saddle. Other bonds have also changed by the path's end. The forms with several ligands are from one search alone. Its starting surface lies 0.1 eV above its lowest form. Its starting surface may be metastable. Its own record lists a doubt. It counts from the gas bound at another site.", "r²SCAN+rVV10": 0.87, "HSE06-D3(BJ)": 0.82, "rev-vdW-DF2": 0.71, "RPBE": 0.54, "ωB97M-V": 0.84}, {"member": "β-ZrF₄(100)", "note": "F* + TiCl₄ → Cl* + TiFCl₃. Ti goes to a terminal F that isn't bonded to that Zr atom. The Ti–F bond is already made at the path's start, and its forming may have a barrier. In r²SCAN+rVV10 this path's own products lie 0.7 eV above the saddle. Other bonds have also changed by the path's end. The forms with several ligands are from one search alone. Its starting surface lies 0.1 eV above its lowest form. Its starting surface may be metastable. Its own record lists a doubt. It counts from the gas bound at another site. Its saddle is very loose, or another motion's.", "HSE06-D3(BJ)": 0.39, "rev-vdW-DF2": 0.39, "RPBE": 0.61, "ωB97M-V": 0.3}, {"member": "β-ZrF₄(100) with one added ZrF₄ unit", "note": "F* + TiCl₄ → Cl* + TiFCl₃. Ti goes to a terminal F that isn't bonded to that Zr atom. The forms with several ligands are from one search alone. The path rises with no saddle."}]}, {"quantity": "the largest rise on the whole way from the reactants to the products, any desorption included, in eV", "methods_and_checks": ["A model of a step in thermal atomic layer etching. Materials and reagents are varied systematically, so this pair needn't be a known or workable etch. A star marks what is bound to the surface. Each gas is the one written molecule, though some would condense or form dimers, as those of Al and Ga do strongly. Plane-wave PAW DFT on slabs in the DFT code, with no zero-point terms. A learned potential proposed the structures, r²SCAN+rVV10 converged them, and any other method is a single point on those. This sort missed our check against the temperatures at which chlorosilanes begin to exchange Cl for F on fluoride powders, which tests only an order. Over 14 cases, the path's highest point over the free reagent in r²SCAN+rVV10 put 16 of 22 like pairs (73%) in the measured order, where the mark was 75% and chance gives 50%. No other reagent or sort of surface was tested. Si(CH₃)₄, which doesn't react, lay above SiCl₄ on 5 of the 5 fluorides that have both values, where the mark was 5 of 6. No single step's measured barrier was found. RPBE has no dispersion term, so can put a state that dispersion binds, as it does a large adsorbed molecule, far too high. The methods' agreement is therefore also counted without it. A search with twice the effort and another seed led DFT to a highest saddle or a product over 0.1 eV lower in 8 of 28 repeated cases (by up to 1.19 eV), and to another sort of outcome in 3. On bare oxides alone, it found a lower one in 4 of 7. "], "members": [{"member": "GaF₃(01-12) at its fivefold site", "note": "F* + TiCl₄ → Cl* + TiFCl₃. Ti goes to a terminal F that isn't bonded to that Ga atom. Another pose relaxed to a reacted state, so there may be an easier way. The Ti–F bond is already made at the path's start, and its forming may have a barrier. The path starts after a move of one of the surface's F, whose barrier is unknown. In r²SCAN+rVV10 this path's own products lie 0.5 eV above the saddle. Other bonds have also changed by the path's end. Another bond has changed by its saddle, so its barrier may be partly another reaction's. In r²SCAN+rVV10 another proposed path, which wasn't followed, has a saddle 0.4 eV lower. Once the gas had left, the ligand moved to another atom. The forms with several ligands are from one search alone. Its starting surface may be metastable. Other bonds changed too, so its value isn't this step's."}, {"member": "HfF₄(100)", "note": "F* + TiCl₄ → Cl* + TiFCl₃. Ti goes to a terminal F that isn't bonded to that Hf atom. The Ti–F bond is already made at the path's start, and its forming may have a barrier. The path starts after a move of one of the surface's F, whose barrier is unknown. In r²SCAN+rVV10 this path's own products lie 0.9 eV above the saddle. No path was converged up to one of its minima, so a higher saddle may lie there. The forms with several ligands are from one search alone. Its starting surface may be metastable. Its path ends far above the lowest product."}, {"member": "InF₃(01-12)", "note": "F* + TiCl₄ → Cl* + TiFCl₃. Ti goes to a bridging F that isn't bonded to that In atom. Once the gas had left, the ligand moved to another atom. The path was followed only to where the leaving halogen is still bonded to the surface, so a saddle may follow, and the rise may be larger. The forms with several ligands are from one search alone. Its starting surface may be metastable. No saddle was found on its path. Its own record lists a doubt.", "r²SCAN+rVV10": 1.74, "HSE06-D3(BJ)": 1.54, "rev-vdW-DF2": 1.25, "RPBE": 0.09, "ωB97M-V": 1.64}, {"member": "LaF₃(0001)", "note": "F* + TiCl₄ → Cl* + TiFCl₃. Ti goes to a bridging F of the same La atom. The Ti–F bond is already made at the path's start, and its forming may have a barrier. In r²SCAN+rVV10 this path's own products lie 0.7 eV above the saddle. The forms with several ligands are from one search alone. Its own record lists a doubt.", "r²SCAN+rVV10": 1.38, "HSE06-D3(BJ)": 1.48, "rev-vdW-DF2": 1.06, "RPBE": 0.29, "ωB97M-V": 1.4}, {"member": "ScF₃(100) at its fivefold site", "note": "F* + TiCl₄ → Cl* + TiFCl₃. Ti goes to a terminal F that isn't bonded to that Sc atom. The Ti–F bond is already made at the path's start, and its forming may have a barrier. In r²SCAN+rVV10 this path's own products lie 0.6 eV above the saddle. Other bonds have also changed by the path's end. Another bond has changed by its saddle, so its barrier may be partly another reaction's. The forms with several ligands are from one search alone. Its starting surface may be metastable. Other bonds changed too, so its value isn't this step's."}, {"member": "SnF₄(001)", "note": "F* + TiCl₄ → Cl* + TiFCl₃. Ti goes to a bridging F of the same Sn atom. No path was converged up to one of its minima, so a higher saddle may lie there. In r²SCAN+rVV10 another proposed path, which wasn't followed, has a saddle 0.4 eV lower. The forms with several ligands are from one search alone. Its starting surface lies 0.1 eV above its lowest form. Its starting surface may be metastable. Its own record lists a doubt.", "r²SCAN+rVV10": 0.89, "HSE06-D3(BJ)": 0.92, "rev-vdW-DF2": 0.6, "RPBE": 0.98, "ωB97M-V": 0.93}, {"member": "fluorinated monoclinic HfO₂(-111), with 18.3 F per nm²", "note": "F* + TiCl₄ → Cl* + TiFCl₃. Ti goes to a bridging F of the same Hf atom. In r²SCAN+rVV10 this path's own products lie 0.2 eV above the saddle. No path was converged up to one of its minima, so a higher saddle may lie there. The forms with several ligands are from one search alone. Before this step the metal atom has already moved 2.8 Å from its site. Its rise runs up to a product that has a lower form."}, {"member": "fluorinated monoclinic ZrO₂(-111), with 18.0 F per nm²", "note": "F* + TiCl₄ → Cl* + TiFCl₃. Ti goes to a bridging F that isn't bonded to that Zr atom. In r²SCAN+rVV10 this path's own products lie 0.6 eV above the saddle. Once the gas had left, the ligand moved to another atom. It runs up to this path's own products, which may lie far above their lowest form. Only a part of the step has a saddle, so this path may rise further. The forms with several ligands are from one search alone. Its starting surface may be metastable. Its own record lists a doubt.", "r²SCAN+rVV10": 1.38, "HSE06-D3(BJ)": 1.47, "rev-vdW-DF2": 1.02, "RPBE": 1.38, "ωB97M-V": 1.39}, {"member": "fluorinated α-Al₂O₃(0001), with 10.2 F per nm²", "note": "F* + TiCl₄ → Cl* + TiFCl₃. Ti goes to a terminal F that isn't bonded to that Al atom. Once the gas had left, the ligand moved to another atom. The forms with several ligands are from one search alone. Its starting surface may be metastable. No saddle was found on its path, and the barrier is unknown."}, {"member": "fluorinated α-Al₂O₃(0001), with 15.3 F per nm²", "note": "F* + TiCl₄ → Cl* + TiFCl₃. Ti goes to a bridging F of the same Al atom. The path also pulls the metal atom from its site. In r²SCAN+rVV10 this path's own products lie 0.7 eV above the saddle. No path was converged up to one of its minima, so a higher saddle may lie there. The forms with several ligands are from one search alone. Its path ends far above the lowest product."}, {"member": "fluorinated β-Ga₂O₃(010), with 11.6 F per nm²", "note": "F* + TiCl₄ → Cl* + TiFCl₃. Ti goes to a terminal F that isn't bonded to that Ga atom. Once the gas had left, the ligand moved to another atom. The path was followed only to where the leaving halogen is still bonded to the surface, so a saddle may follow, and the rise may be larger. It's on the prepared surface, which can rebuild to a lower form. The forms with several ligands are from one search alone. Its starting surface may be metastable. In r²SCAN+rVV10 it is the leaving molecule's desorption (with any later settling of the surface), after the exchange, from the most strongly bound state that a separate search found, into which no path was calculated. Along the path alone it's 0.86 eV. No saddle was found on its path. Its own record lists a doubt.", "r²SCAN+rVV10": 1.38, "HSE06-D3(BJ)": 1.3, "rev-vdW-DF2": 0.96, "RPBE": 0.15, "ωB97M-V": 1.32}, {"member": "α-AlF₃(01-12) at its fivefold site", "note": "F* + TiCl₄ → Cl* + TiFCl₃. Ti goes to a terminal F that isn't bonded to that Al atom. Once the gas had left, the ligand moved to another atom. The forms with several ligands are from one search alone. Its starting surface may be metastable. No saddle was found on its path, and the barrier is unknown."}, {"member": "α-AlF₃(01-12) at its sixfold site", "note": "F* + TiCl₄ → Cl* + TiFCl₃. Ti goes to a terminal F that isn't bonded to that Al atom. Once the gas had left, the ligand moved to another atom. The forms with several ligands are from one search alone. Its starting surface may be metastable. No saddle was found on its path, and the barrier is unknown."}, {"member": "α-AlF₃(01-12) with one added AlF₃ unit", "note": "F* + TiCl₄ → Cl* + TiFCl₃. Ti goes to a bridging F of the same Al atom. The Ti–F bond is already made at the path's start, and its forming may have a barrier. In r²SCAN+rVV10 this path's own products lie 1.7 eV above the saddle. Other bonds have also changed by the path's end. The forms with several ligands are from one search alone. Its starting surface may be metastable. Its path ends far above the lowest product."}, {"member": "β-ZrF₄(100)", "note": "F* + TiCl₄ → Cl* + TiFCl₃. Ti goes to a terminal F that isn't bonded to that Zr atom. The Ti–F bond is already made at the path's start, and its forming may have a barrier. In r²SCAN+rVV10 this path's own products lie 0.7 eV above the saddle. Other bonds have also changed by the path's end. The forms with several ligands are from one search alone. Its starting surface may be metastable. Other bonds changed too, so its value isn't this step's."}, {"member": "β-ZrF₄(100) with one added ZrF₄ unit", "note": "F* + TiCl₄ → Cl* + TiFCl₃. Ti goes to a terminal F that isn't bonded to that Zr atom. The forms with several ligands are from one search alone. Other bonds changed too, so its value isn't this step's."}], "agreement": {"margin": 0.03, "all methods but RPBE": {"on_each_member's_sign": {"agree": 5, "disagree": 0}, "on_each_pair's_order": {"agree": 7, "disagree": 0, "too_close_to_tell": 3}}, "all methods": {"on_each_member's_sign": {"agree": 5, "disagree": 0}, "on_each_pair's_order": {"agree": 1, "disagree": 7, "too_close_to_tell": 2}}, "HSE06-D3(BJ) against r²SCAN+rVV10": {"on_each_member's_sign": {"agree": 5, "disagree": 0}, "on_each_pair's_order": {"agree": 7, "disagree": 0, "too_close_to_tell": 3}, "mean_difference": -0.012, "mean_absolute_difference_as_percent_of_the_mean_size": 7.4, "mean_absolute_difference_in_changes_between_members_as_percent_of_their_mean_size": 45.3}, "rev-vdW-DF2 against r²SCAN+rVV10": {"on_each_member's_sign": {"agree": 5, "disagree": 0}, "on_each_pair's_order": {"agree": 7, "disagree": 0, "too_close_to_tell": 3}, "mean_difference": -0.376, "mean_absolute_difference_as_percent_of_the_mean_size": 27.8, "mean_absolute_difference_in_changes_between_members_as_percent_of_their_mean_size": 29.4}, "ωB97M-V against r²SCAN+rVV10": {"on_each_member's_sign": {"agree": 5, "disagree": 0}, "on_each_pair's_order": {"agree": 7, "disagree": 0, "too_close_to_tell": 3}, "mean_difference": -0.018, "mean_absolute_difference_as_percent_of_the_mean_size": 3.4, "mean_absolute_difference_in_changes_between_members_as_percent_of_their_mean_size": 21.2}, "RPBE against r²SCAN+rVV10": {"on_each_member's_sign": {"agree": 5, "disagree": 0}, "on_each_pair's_order": {"agree": 1, "disagree": 6, "too_close_to_tell": 3}, "mean_difference": -0.776, "mean_absolute_difference_as_percent_of_the_mean_size": 60.0, "mean_absolute_difference_in_changes_between_members_as_percent_of_their_mean_size": 277.1}}}, {"quantity": "the saddle's energy from the gas, in eV", "methods_and_checks": ["A model of a step in thermal atomic layer etching. Materials and reagents are varied systematically, so this pair needn't be a known or workable etch. A star marks what is bound to the surface. Each gas is the one written molecule, though some would condense or form dimers, as those of Al and Ga do strongly. Plane-wave PAW DFT on slabs in the DFT code, with no zero-point terms. A learned potential proposed the structures, r²SCAN+rVV10 converged them, and any other method is a single point on those. This sort missed our check against the temperatures at which chlorosilanes begin to exchange Cl for F on fluoride powders, which tests only an order. Over 14 cases, the path's highest point over the free reagent in r²SCAN+rVV10 put 16 of 22 like pairs (73%) in the measured order, where the mark was 75% and chance gives 50%. No other reagent or sort of surface was tested. Si(CH₃)₄, which doesn't react, lay above SiCl₄ on 5 of the 5 fluorides that have both values, where the mark was 5 of 6. No single step's measured barrier was found. RPBE has no dispersion term, so can put a state that dispersion binds, as it does a large adsorbed molecule, far too high. The methods' agreement is therefore also counted without it. A search with twice the effort and another seed led DFT to a highest saddle or a product over 0.1 eV lower in 8 of 28 repeated cases (by up to 1.19 eV), and to another sort of outcome in 3. On bare oxides alone, it found a lower one in 4 of 7. "], "members": [{"member": "GaF₃(01-12) at its fivefold site", "note": "F* + TiCl₄ → Cl* + TiFCl₃. Ti goes to a terminal F that isn't bonded to that Ga atom. Another pose relaxed to a reacted state, so there may be an easier way. The Ti–F bond is already made at the path's start, and its forming may have a barrier. The path starts after a move of one of the surface's F, whose barrier is unknown. In r²SCAN+rVV10 this path's own products lie 0.5 eV above the saddle. Other bonds have also changed by the path's end. Another bond has changed by its saddle, so its barrier may be partly another reaction's. In r²SCAN+rVV10 another proposed path, which wasn't followed, has a saddle 0.4 eV lower. Once the gas had left, the ligand moved to another atom. The forms with several ligands are from one search alone. Its starting surface may be metastable. Other bonds changed too, so its value isn't this step's."}, {"member": "HfF₄(100)", "note": "F* + TiCl₄ → Cl* + TiFCl₃. Ti goes to a terminal F that isn't bonded to that Hf atom. The Ti–F bond is already made at the path's start, and its forming may have a barrier. The path starts after a move of one of the surface's F, whose barrier is unknown. In r²SCAN+rVV10 this path's own products lie 0.9 eV above the saddle. No path was converged up to one of its minima, so a higher saddle may lie there. The forms with several ligands are from one search alone. Its starting surface lies 0.1 eV above its lowest form. Its starting surface may be metastable. Its own record lists a doubt. Its saddle is very loose, or another motion's.", "r²SCAN+rVV10": -0.28, "HSE06-D3(BJ)": -0.22, "rev-vdW-DF2": 0.09, "RPBE": 1.42, "ωB97M-V": -0.35}, {"member": "InF₃(01-12)", "note": "F* + TiCl₄ → Cl* + TiFCl₃. Ti goes to a bridging F that isn't bonded to that In atom. Once the gas had left, the ligand moved to another atom. The forms with several ligands are from one search alone. Its starting surface may be metastable. The path rises with no saddle."}, {"member": "LaF₃(0001)", "note": "F* + TiCl₄ → Cl* + TiFCl₃. Ti goes to a bridging F of the same La atom. The Ti–F bond is already made at the path's start, and its forming may have a barrier. In r²SCAN+rVV10 this path's own products lie 0.7 eV above the saddle. The forms with several ligands are from one search alone. Its own record lists a doubt.", "r²SCAN+rVV10": -0.94, "HSE06-D3(BJ)": -1.15, "rev-vdW-DF2": -0.72, "RPBE": 0.14, "ωB97M-V": -1.04}, {"member": "ScF₃(100) at its fivefold site", "note": "F* + TiCl₄ → Cl* + TiFCl₃. Ti goes to a terminal F that isn't bonded to that Sc atom. The Ti–F bond is already made at the path's start, and its forming may have a barrier. In r²SCAN+rVV10 this path's own products lie 0.6 eV above the saddle. Other bonds have also changed by the path's end. Another bond has changed by its saddle, so its barrier may be partly another reaction's. The forms with several ligands are from one search alone. Its starting surface may be metastable. Only a part of the step has a saddle."}, {"member": "SnF₄(001)", "note": "F* + TiCl₄ → Cl* + TiFCl₃. Ti goes to a bridging F of the same Sn atom. No path was converged up to one of its minima, so a higher saddle may lie there. In r²SCAN+rVV10 another proposed path, which wasn't followed, has a saddle 0.4 eV lower. The forms with several ligands are from one search alone. Its starting surface lies 0.1 eV above its lowest form. Its starting surface may be metastable. Its own record lists a doubt.", "r²SCAN+rVV10": 0.46, "HSE06-D3(BJ)": 0.48, "rev-vdW-DF2": 0.27, "RPBE": 0.98, "ωB97M-V": 0.5}, {"member": "fluorinated monoclinic HfO₂(-111), with 18.3 F per nm²", "note": "F* + TiCl₄ → Cl* + TiFCl₃. Ti goes to a bridging F of the same Hf atom. In r²SCAN+rVV10 this path's own products lie 0.2 eV above the saddle. No path was converged up to one of its minima, so a higher saddle may lie there. The forms with several ligands are from one search alone. Before this step the metal atom has already moved 2.8 Å from its site. Its own record lists a doubt. ", "r²SCAN+rVV10": 0.03, "HSE06-D3(BJ)": -0.07, "rev-vdW-DF2": 0.26, "RPBE": 1.46, "ωB97M-V": -0.05}, {"member": "fluorinated monoclinic ZrO₂(-111), with 18.0 F per nm²", "note": "F* + TiCl₄ → Cl* + TiFCl₃. Ti goes to a bridging F that isn't bonded to that Zr atom. In r²SCAN+rVV10 this path's own products lie 0.6 eV above the saddle. Once the gas had left, the ligand moved to another atom. The forms with several ligands are from one search alone. Its starting surface may be metastable. Only a part of the step has a saddle."}, {"member": "fluorinated α-Al₂O₃(0001), with 10.2 F per nm²", "note": "F* + TiCl₄ → Cl* + TiFCl₃. Ti goes to a terminal F that isn't bonded to that Al atom. Once the gas had left, the ligand moved to another atom. The forms with several ligands are from one search alone. Its starting surface may be metastable. No saddle was found on its path, and the barrier is unknown."}, {"member": "fluorinated α-Al₂O₃(0001), with 15.3 F per nm²", "note": "F* + TiCl₄ → Cl* + TiFCl₃. Ti goes to a bridging F of the same Al atom. The path also pulls the metal atom from its site. In r²SCAN+rVV10 this path's own products lie 0.7 eV above the saddle. No path was converged up to one of its minima, so a higher saddle may lie there. The forms with several ligands are from one search alone. Its path's highest saddle is another motion's."}, {"member": "fluorinated β-Ga₂O₃(010), with 11.6 F per nm²", "note": "F* + TiCl₄ → Cl* + TiFCl₃. Ti goes to a terminal F that isn't bonded to that Ga atom. Once the gas had left, the ligand moved to another atom. It's on the prepared surface, which can rebuild to a lower form. The forms with several ligands are from one search alone. Its starting surface may be metastable. The path rises with no saddle."}, {"member": "α-AlF₃(01-12) at its fivefold site", "note": "F* + TiCl₄ → Cl* + TiFCl₃. Ti goes to a terminal F that isn't bonded to that Al atom. Once the gas had left, the ligand moved to another atom. The forms with several ligands are from one search alone. Its starting surface may be metastable. No saddle was found on its path, and the barrier is unknown."}, {"member": "α-AlF₃(01-12) at its sixfold site", "note": "F* + TiCl₄ → Cl* + TiFCl₃. Ti goes to a terminal F that isn't bonded to that Al atom. Once the gas had left, the ligand moved to another atom. The forms with several ligands are from one search alone. Its starting surface may be metastable. No saddle was found on its path, and the barrier is unknown."}, {"member": "α-AlF₃(01-12) with one added AlF₃ unit", "note": "F* + TiCl₄ → Cl* + TiFCl₃. Ti goes to a bridging F of the same Al atom. The Ti–F bond is already made at the path's start, and its forming may have a barrier. In r²SCAN+rVV10 this path's own products lie 1.7 eV above the saddle. Other bonds have also changed by the path's end. The forms with several ligands are from one search alone. Its starting surface lies 0.1 eV above its lowest form. Its starting surface may be metastable. Its own record lists a doubt.", "r²SCAN+rVV10": -0.81, "HSE06-D3(BJ)": -0.76, "rev-vdW-DF2": -0.58, "RPBE": 0.57, "ωB97M-V": -0.79}, {"member": "β-ZrF₄(100)", "note": "F* + TiCl₄ → Cl* + TiFCl₃. Ti goes to a terminal F that isn't bonded to that Zr atom. The Ti–F bond is already made at the path's start, and its forming may have a barrier. In r²SCAN+rVV10 this path's own products lie 0.7 eV above the saddle. Other bonds have also changed by the path's end. The forms with several ligands are from one search alone. Its starting surface lies 0.1 eV above its lowest form. Its starting surface may be metastable. Its own record lists a doubt. Its saddle is very loose, or another motion's.", "r²SCAN+rVV10": -0.49, "HSE06-D3(BJ)": -0.38, "rev-vdW-DF2": -0.1, "RPBE": 1.4, "ωB97M-V": -0.54}, {"member": "β-ZrF₄(100) with one added ZrF₄ unit", "note": "F* + TiCl₄ → Cl* + TiFCl₃. Ti goes to a terminal F that isn't bonded to that Zr atom. The forms with several ligands are from one search alone. The path rises with no saddle."}], "agreement": {"margin": 0.03, "all methods but RPBE": {"on_each_member's_sign": {"agree": 4, "disagree": 2}, "on_each_pair's_order": {"agree": 14, "disagree": 0, "too_close_to_tell": 1}}, "all methods": {"on_each_member's_sign": {"agree": 1, "disagree": 5}, "on_each_pair's_order": {"agree": 11, "disagree": 3, "too_close_to_tell": 1}}, "HSE06-D3(BJ) against r²SCAN+rVV10": {"on_each_member's_sign": {"agree": 5, "disagree": 0, "too_close_to_tell": 1}, "on_each_pair's_order": {"agree": 15, "disagree": 0}, "mean_difference": -0.0117, "mean_absolute_difference_as_percent_of_the_mean_size": 18.3, "mean_absolute_difference_in_changes_between_members_as_percent_of_their_mean_size": 21.7}, "rev-vdW-DF2 against r²SCAN+rVV10": {"on_each_member's_sign": {"agree": 4, "disagree": 1, "too_close_to_tell": 1}, "on_each_pair's_order": {"agree": 14, "disagree": 0, "too_close_to_tell": 1}, "mean_difference": 0.208, "mean_absolute_difference_as_percent_of_the_mean_size": 54.2, "mean_absolute_difference_in_changes_between_members_as_percent_of_their_mean_size": 34.4}, "ωB97M-V against r²SCAN+rVV10": {"on_each_member's_sign": {"agree": 5, "disagree": 0, "too_close_to_tell": 1}, "on_each_pair's_order": {"agree": 15, "disagree": 0}, "mean_difference": -0.04, "mean_absolute_difference_as_percent_of_the_mean_size": 12.0, "mean_absolute_difference_in_changes_between_members_as_percent_of_their_mean_size": 10.5}, "RPBE against r²SCAN+rVV10": {"on_each_member's_sign": {"agree": 1, "disagree": 4, "too_close_to_tell": 1}, "on_each_pair's_order": {"agree": 11, "disagree": 3, "too_close_to_tell": 1}, "mean_difference": 1.33, "mean_absolute_difference_as_percent_of_the_mean_size": 265.8, "mean_absolute_difference_in_changes_between_members_as_percent_of_their_mean_size": 90.0}}}, {"quantity": "the adsorption energy, in eV", "methods_and_checks": ["A model of a step in thermal atomic layer etching. Materials and reagents are varied systematically, so this pair needn't be a known or workable etch. A star marks what is bound to the surface. Each gas is the one written molecule, though some would condense or form dimers, as those of Al and Ga do strongly. Plane-wave PAW DFT on slabs in the DFT code, with no zero-point terms. A learned potential proposed the structures, r²SCAN+rVV10 converged them, and any other method is a single point on those. This sort missed our check against the temperatures at which chlorosilanes begin to exchange Cl for F on fluoride powders, which tests only an order. Over 14 cases, the path's highest point over the free reagent in r²SCAN+rVV10 put 16 of 22 like pairs (73%) in the measured order, where the mark was 75% and chance gives 50%. No other reagent or sort of surface was tested. Si(CH₃)₄, which doesn't react, lay above SiCl₄ on 5 of the 5 fluorides that have both values, where the mark was 5 of 6. No single step's measured barrier was found. RPBE has no dispersion term, so can put a state that dispersion binds, as it does a large adsorbed molecule, far too high. The methods' agreement is therefore also counted without it. A search with twice the effort and another seed led DFT to a highest saddle or a product over 0.1 eV lower in 8 of 28 repeated cases (by up to 1.19 eV), and to another sort of outcome in 3. On bare oxides alone, it found a lower one in 4 of 7. "], "members": [{"member": "GaF₃(01-12) at its fivefold site", "note": "F* + TiCl₄ → Cl* + TiFCl₃. The gas is bound as an adduct, by its Ti to the surface's F. Once the gas had left, the ligand moved to another atom. The forms with several ligands are from one search alone. Its starting surface may be metastable. Its own record lists a doubt.", "HSE06-D3(BJ)": -1.28, "rev-vdW-DF2": -1.04, "RPBE": 0.01, "ωB97M-V": -1.3}, {"member": "HfF₄(100)", "note": "F* + TiCl₄ → Cl* + TiFCl₃. The gas is bound as an adduct, by its Ti to the surface's F. The forms with several ligands are from one search alone. Its starting surface lies 0.1 eV above its lowest form. Its starting surface may be metastable. Its own record lists a doubt.", "r²SCAN+rVV10": -0.99, "rev-vdW-DF2": -0.52, "RPBE": 1.08, "ωB97M-V": -1.05}, {"member": "InF₃(01-12)", "note": "F* + TiCl₄ → Cl* + TiFCl₃. The gas is bound as an adduct, by its Ti to the surface's F. Once the gas had left, the ligand moved to another atom. The forms with several ligands are from one search alone. Its starting surface may be metastable. Its own record lists a doubt.", "r²SCAN+rVV10": -1.97, "HSE06-D3(BJ)": -1.8, "rev-vdW-DF2": -1.51, "RPBE": 0.09, "ωB97M-V": -1.91}, {"member": "LaF₃(0001)", "note": "F* + TiCl₄ → Cl* + TiFCl₃. The gas is bound as an adduct, by its Ti to the surface's F. The forms with several ligands are from one search alone. Its own record lists a doubt.", "r²SCAN+rVV10": -1.26, "HSE06-D3(BJ)": -1.41, "rev-vdW-DF2": -0.95, "RPBE": 0.29, "ωB97M-V": -1.3}, {"member": "ScF₃(100) at its fivefold site", "note": "No reliable value was found."}, {"member": "SnF₄(001)", "note": "F* + TiCl₄ → Cl* + TiFCl₃. The forms with several ligands are from one search alone. Its starting surface lies 0.1 eV above its lowest form. Its starting surface may be metastable. Its own record lists a doubt.", "r²SCAN+rVV10": -0.43, "HSE06-D3(BJ)": -0.44, "rev-vdW-DF2": -0.33, "RPBE": 0.39, "ωB97M-V": -0.43}, {"member": "fluorinated monoclinic HfO₂(-111), with 18.3 F per nm²", "note": "F* + TiCl₄ → Cl* + TiFCl₃. The gas is bound as an adduct, by its Ti to the surface's F. A ligand has all but passed to the surface. The forms with several ligands are from one search alone. Before this step the metal atom has already moved 2.8 Å from its site. Its own record lists a doubt.", "r²SCAN+rVV10": -1.13, "HSE06-D3(BJ)": -1.19, "rev-vdW-DF2": -0.71, "RPBE": 0.97, "ωB97M-V": -1.27}, {"member": "fluorinated monoclinic ZrO₂(-111), with 18.0 F per nm²", "note": "F* + TiCl₄ → Cl* + TiFCl₃. The gas is bound as an adduct, by its Ti to the surface's F. A ligand has all but passed to the surface. Once the gas had left, the ligand moved to another atom. The forms with several ligands are from one search alone. Its starting surface may be metastable. Its own record lists a doubt.", "r²SCAN+rVV10": -1.13, "HSE06-D3(BJ)": -1.33, "rev-vdW-DF2": -0.77, "RPBE": 0.71, "ωB97M-V": -1.21}, {"member": "fluorinated α-Al₂O₃(0001), with 10.2 F per nm²", "note": "F* + TiCl₄ → Cl* + TiFCl₃. The gas is bound as an adduct, by its Ti to the surface's F. Once the gas had left, the ligand moved to another atom. The forms with several ligands are from one search alone. Its starting surface may be metastable. Its own record lists a doubt.", "HSE06-D3(BJ)": -0.92, "rev-vdW-DF2": -0.64, "RPBE": 0.23, "ωB97M-V": -0.83}, {"member": "fluorinated α-Al₂O₃(0001), with 15.3 F per nm²", "note": "F* + TiCl₄ → Cl* + TiFCl₃. The forms with several ligands are from one search alone. Its own record lists a doubt.", "HSE06-D3(BJ)": -0.53, "rev-vdW-DF2": -0.31, "RPBE": 0.23, "ωB97M-V": -0.4}, {"member": "fluorinated β-Ga₂O₃(010), with 11.6 F per nm²", "note": "F* + TiCl₄ → Cl* + TiFCl₃. The gas is bound as an adduct, by its Ti to the surface's F. Once the gas had left, the ligand moved to another atom. It's on the prepared surface, which can rebuild to a lower form. The forms with several ligands are from one search alone. Its starting surface may be metastable. Its own record lists a doubt.", "r²SCAN+rVV10": -1.4, "HSE06-D3(BJ)": -1.38, "rev-vdW-DF2": -1.05, "RPBE": 0.15}, {"member": "α-AlF₃(01-12) at its sixfold site", "note": "F* + TiCl₄ → Cl* + TiFCl₃. The gas is bound as an adduct, by its Ti to the surface's F. Once the gas had left, the ligand moved to another atom. The forms with several ligands are from one search alone. Its starting surface may be metastable.", "r²SCAN+rVV10": -1.61, "HSE06-D3(BJ)": -1.49, "rev-vdW-DF2": -1.22, "RPBE": 0.12, "ωB97M-V": -1.55}, {"member": "α-AlF₃(01-12) with one added AlF₃ unit", "note": "F* + TiCl₄ → Cl* + TiFCl₃. The gas is bound as an adduct, by its Ti to the surface's F. The forms with several ligands are from one search alone. Its starting surface lies 0.1 eV above its lowest form. Its starting surface may be metastable. Its own record lists a doubt.", "r²SCAN+rVV10": -1.68, "HSE06-D3(BJ)": -1.59, "rev-vdW-DF2": -1.29, "RPBE": 0.03, "ωB97M-V": -1.63}, {"member": "β-ZrF₄(100)", "note": "F* + TiCl₄ → Cl* + TiFCl₃. The gas is bound as an adduct, by its Ti to the surface's F. The forms with several ligands are from one search alone. Its starting surface lies 0.1 eV above its lowest form. Its starting surface may be metastable. Its own record lists a doubt.", "HSE06-D3(BJ)": -0.77, "rev-vdW-DF2": -0.49, "RPBE": 0.8, "ωB97M-V": -0.83}, {"member": "β-ZrF₄(100) with one added ZrF₄ unit", "note": "F* + TiCl₄ → Cl* + TiFCl₃. The gas is bound as an adduct, by its Ti to the surface's F. The forms with several ligands are from one search alone. Its own record lists a doubt.", "r²SCAN+rVV10": -0.93, "HSE06-D3(BJ)": -0.86, "rev-vdW-DF2": -0.53, "RPBE": 1.05, "ωB97M-V": -0.96}]}, {"quantity": "the reaction energy, in eV", "methods_and_checks": ["A model of a step in thermal atomic layer etching. Materials and reagents are varied systematically, so this pair needn't be a known or workable etch. A star marks what is bound to the surface. Each gas is the one written molecule, though some would condense or form dimers, as those of Al and Ga do strongly. Plane-wave PAW DFT on slabs in the DFT code, with no zero-point terms. A learned potential proposed the structures, r²SCAN+rVV10 converged them, and any other method is a single point on those. This sort missed our check against the temperatures at which chlorosilanes begin to exchange Cl for F on fluoride powders, which tests only an order. Over 14 cases, the path's highest point over the free reagent in r²SCAN+rVV10 put 16 of 22 like pairs (73%) in the measured order, where the mark was 75% and chance gives 50%. No other reagent or sort of surface was tested. Si(CH₃)₄, which doesn't react, lay above SiCl₄ on 5 of the 5 fluorides that have both values, where the mark was 5 of 6. No single step's measured barrier was found. RPBE has no dispersion term, so can put a state that dispersion binds, as it does a large adsorbed molecule, far too high. The methods' agreement is therefore also counted without it. A search with twice the effort and another seed led DFT to a highest saddle or a product over 0.1 eV lower in 8 of 28 repeated cases (by up to 1.19 eV), and to another sort of outcome in 3. On bare oxides alone, it found a lower one in 4 of 7. "], "members": [{"member": "GaF₃(01-12) at its fivefold site", "note": "F* + TiCl₄ → Cl* + TiFCl₃. Once the gas had left, the ligand moved to another atom. The forms with several ligands are from one search alone. Its starting surface may be metastable. Other bonds changed too, so its value isn't this step's."}, {"member": "HfF₄(100)", "note": "F* + TiCl₄ → Cl* + TiFCl₃. Its starting surface may be metastable. The surfaces before and after are each in the lowest form that was found with the ligand on that atom, and not the path's own. Its own record lists a doubt.", "r²SCAN+rVV10": 0.38, "rev-vdW-DF2": 0.39, "RPBE": 0.55, "HSE06-D3(BJ)": 0.35, "ωB97M-V": 0.34}, {"member": "InF₃(01-12)", "note": "F* + TiCl₄ → Cl* + TiFCl₃. Once the gas had left, the ligand moved to another atom. A first search with the ligand held on the reacting atom put it 0.1 eV higher in r²SCAN+rVV10. The forms with several ligands are from one search alone. Its starting surface may be metastable. Its own record lists a doubt.", "r²SCAN+rVV10": -0.23, "HSE06-D3(BJ)": -0.26, "rev-vdW-DF2": -0.26, "RPBE": -0.08, "ωB97M-V": -0.27}, {"member": "LaF₃(0001)", "note": "F* + TiCl₄ → Cl* + TiFCl₃. The forms with several ligands are from one search alone. The surface after is in the lowest form that was found with the ligand on that atom, and not the path's own. Its own record lists a doubt.", "r²SCAN+rVV10": -0.33, "rev-vdW-DF2": -0.28, "RPBE": -0.15, "HSE06-D3(BJ)": -0.41, "ωB97M-V": -0.42}, {"member": "ScF₃(100) at its fivefold site", "note": "F* + TiCl₄ → Cl* + TiFCl₃. The forms with several ligands are from one search alone. Its starting surface may be metastable. Other bonds changed too, so its value isn't this step's."}, {"member": "SnF₄(001)", "note": "F* + TiCl₄ → Cl* + TiFCl₃. Its starting surface may be metastable. The surfaces before and after are each in the lowest form that was found with the ligand on that atom, and not the path's own. In that form, 1 Cl lies under the surface, and no way there was calculated. So that state's energy isn't that of binding on top. Its own record lists a doubt.", "r²SCAN+rVV10": 0.24, "rev-vdW-DF2": 0.14, "RPBE": 0.2, "HSE06-D3(BJ)": 0.17, "ωB97M-V": 0.24}, {"member": "fluorinated monoclinic HfO₂(-111), with 18.3 F per nm²", "note": "F* + TiCl₄ → Cl* + TiFCl₃. The forms with several ligands are from one search alone. Before this step the metal atom has already moved 2.8 Å from its site. The surface after is in the lowest form that was found with the ligand on that atom, and not the path's own. Its own record lists a doubt.", "r²SCAN+rVV10": -0.03, "rev-vdW-DF2": -0.04, "RPBE": 0.06, "HSE06-D3(BJ)": -0.1, "ωB97M-V": -0.08}, {"member": "fluorinated monoclinic ZrO₂(-111), with 18.0 F per nm²", "note": "No reliable value was found."}, {"member": "fluorinated α-Al₂O₃(0001), with 10.2 F per nm²", "note": "F* + TiCl₄ → Cl* + TiFCl₃. Once the gas had left, the ligand moved to another atom. A first search with the ligand held on the reacting atom put it 1.4 eV higher in r²SCAN+rVV10. The forms with several ligands are from one search alone. Its starting surface may be metastable. Its own record lists a doubt.", "r²SCAN+rVV10": -0.01, "HSE06-D3(BJ)": -0.07, "rev-vdW-DF2": 0.0, "RPBE": 0.01, "ωB97M-V": -0.07}, {"member": "fluorinated α-Al₂O₃(0001), with 15.3 F per nm²", "note": "F* + TiCl₄ → Cl* + TiFCl₃. The forms with several ligands are from one search alone. The surface after is in the lowest form that was found with the ligand on that atom, and not the path's own. r²SCAN+rVV10 chose that product, and in RPBE the path's own is lower. Its own record lists a doubt.", "r²SCAN+rVV10": 1.22, "rev-vdW-DF2": 1.15, "RPBE": 1.34, "HSE06-D3(BJ)": 1.06, "ωB97M-V": 1.09}, {"member": "fluorinated β-Ga₂O₃(010), with 11.6 F per nm²", "note": "F* + TiCl₄ → Cl* + TiFCl₃. Once the gas had left, the ligand moved to another atom. A first search with the ligand held on the reacting atom put it 1.3 eV higher in r²SCAN+rVV10. It's on the prepared surface, which can rebuild to a lower form. The forms with several ligands are from one search alone. Its starting surface may be metastable. Its own record lists a doubt.", "r²SCAN+rVV10": -0.54, "HSE06-D3(BJ)": -0.6, "rev-vdW-DF2": -0.54, "RPBE": -0.45, "ωB97M-V": -0.62}, {"member": "α-AlF₃(01-12) at its fivefold site", "note": "F* + TiCl₄ → Cl* + TiFCl₃. Once the gas had left, the ligand moved to another atom. The forms with several ligands are from one search alone. Its starting surface may be metastable. Other bonds changed too, so its value isn't this step's."}, {"member": "α-AlF₃(01-12) at its sixfold site", "note": "F* + TiCl₄ → Cl* + TiFCl₃. Once the gas had left, the ligand moved to another atom. A first search with the ligand held on the reacting atom put it 1.0 eV higher in r²SCAN+rVV10. The forms with several ligands are from one search alone. Its starting surface may be metastable.", "r²SCAN+rVV10": 0.15, "HSE06-D3(BJ)": 0.12, "rev-vdW-DF2": 0.15, "RPBE": 0.2, "ωB97M-V": 0.08}, {"member": "α-AlF₃(01-12) with one added AlF₃ unit", "note": "F* + TiCl₄ → Cl* + TiFCl₃. Its starting surface may be metastable. The surfaces before and after are each in the lowest form that was found with the ligand on that atom, and not the path's own. In that form the metal atom has moved by 4.8 Å, and the value includes that. Its own record lists a doubt.", "r²SCAN+rVV10": 0.31, "rev-vdW-DF2": 0.28, "RPBE": 0.3, "HSE06-D3(BJ)": 0.23, "ωB97M-V": 0.24}, {"member": "β-ZrF₄(100)", "note": "F* + TiCl₄ → Cl* + TiFCl₃. Its starting surface may be metastable. The surfaces before and after are each in the lowest form that was found with the ligand on that atom, and not the path's own. Its own record lists a doubt.", "r²SCAN+rVV10": 0.38, "rev-vdW-DF2": 0.38, "RPBE": 0.54, "HSE06-D3(BJ)": 0.34, "ωB97M-V": 0.35}, {"member": "β-ZrF₄(100) with one added ZrF₄ unit", "note": "F* + TiCl₄ → Cl* + TiFCl₃. The forms with several ligands are from one search alone. The surface after is in the lowest form that was found with the ligand on that atom, and not the path's own. Its own record lists a doubt.", "r²SCAN+rVV10": 0.07, "rev-vdW-DF2": 0.04, "RPBE": 0.06, "HSE06-D3(BJ)": 0.0, "ωB97M-V": 0.05}], "agreement": {"margin": 0.03, "all methods but RPBE": {"on_each_member's_sign": {"agree": 9, "disagree": 0, "too_close_to_tell": 3}, "on_each_pair's_order": {"agree": 60, "disagree": 0, "too_close_to_tell": 6}}, "all methods": {"on_each_member's_sign": {"agree": 9, "disagree": 1, "too_close_to_tell": 2}, "on_each_pair's_order": {"agree": 59, "disagree": 1, "too_close_to_tell": 6}}, "rev-vdW-DF2 against r²SCAN+rVV10": {"on_each_member's_sign": {"agree": 10, "disagree": 0, "too_close_to_tell": 2}, "on_each_pair's_order": {"agree": 62, "disagree": 0, "too_close_to_tell": 4}, "mean_difference": -0.0167, "mean_absolute_difference_as_percent_of_the_mean_size": 8.7, "mean_absolute_difference_in_changes_between_members_as_percent_of_their_mean_size": 8.9}, "HSE06-D3(BJ) against r²SCAN+rVV10": {"on_each_member's_sign": {"agree": 9, "disagree": 0, "too_close_to_tell": 3}, "on_each_pair's_order": {"agree": 64, "disagree": 0, "too_close_to_tell": 2}, "mean_difference": -0.065, "mean_absolute_difference_as_percent_of_the_mean_size": 20.1, "mean_absolute_difference_in_changes_between_members_as_percent_of_their_mean_size": 7.4}, "ωB97M-V against r²SCAN+rVV10": {"on_each_member's_sign": {"agree": 10, "disagree": 0, "too_close_to_tell": 2}, "on_each_pair's_order": {"agree": 62, "disagree": 0, "too_close_to_tell": 4}, "mean_difference": -0.0567, "mean_absolute_difference_as_percent_of_the_mean_size": 17.5, "mean_absolute_difference_in_changes_between_members_as_percent_of_their_mean_size": 8.2}, "RPBE against r²SCAN+rVV10": {"on_each_member's_sign": {"agree": 10, "disagree": 0, "too_close_to_tell": 2}, "on_each_pair's_order": {"agree": 62, "disagree": 0, "too_close_to_tell": 4}, "mean_difference": 0.0808, "mean_absolute_difference_as_percent_of_the_mean_size": 28.0, "mean_absolute_difference_in_changes_between_members_as_percent_of_their_mean_size": 18.7}}}]}